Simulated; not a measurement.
{"formula": "Pd15In4Bi", "space_group": "P4/mmm", "property": "electric field gradients and quadrupole couplings", "method": {"name": "r²SCAN", "program": "our DFT code", "known_error": "In our tests on 74 crystals, 83 quadrupole couplings of various elements lay typically 10% from the measured ones, and within 25% four times in five, though small ones can be far off."}, "notes": ["The gradients are for atoms at rest. Vzz is the tensor's principal value of largest size. A coupling is the size of eQVzz/h, for the isotope's tabulated quadrupole moment Q (Stone, IAEA, INDC(NDS)-0833, 2021, and for Bi arXiv:2503.19488). A site's number counts its element's sites in the structure's order. The gradients are calculated with harder PAW data than usual, which can change the gradients at elements other than Bi by about a tenth.", "Spin–orbit coupling is left out, which can move the gradients at and beside In and Bi. In our tests it moved some heavy elements' by next to nothing, and Bi's in Bi₂Se₃ by over half."], "caution": "Some of these results are doubtful; see the notes after them.", "values": {"sites": {"Pd1": {"Vzz_1e21_V_per_m2": -9.71, "asymmetry": 0.0, "isotope": "105Pd", "quadrupole_coupling_size_MHz": 155, "highest_NQR_line_MHz": 46.5}, "Pd2": {"Vzz_1e21_V_per_m2": -4.77, "asymmetry": 0.16, "isotope": "105Pd", "quadrupole_coupling_size_MHz": 76.1, "highest_NQR_line_MHz": 22.7}, "Pd3": {"Vzz_1e21_V_per_m2": -5.28, "asymmetry": 0.0, "isotope": "105Pd", "quadrupole_coupling_size_MHz": 84.3, "highest_NQR_line_MHz": 25.3}, "Pd4": {"Vzz_1e21_V_per_m2": -4.57, "asymmetry": 0.0, "isotope": "105Pd", "quadrupole_coupling_size_MHz": 73.0, "highest_NQR_line_MHz": 21.9}, "Pd5": {"Vzz_1e21_V_per_m2": -7.55, "asymmetry": 0.03, "isotope": "105Pd", "quadrupole_coupling_size_MHz": 121, "highest_NQR_line_MHz": 36.2}, "Pd6": {"Vzz_1e21_V_per_m2": -4.83, "asymmetry": 0.05, "isotope": "105Pd", "quadrupole_coupling_size_MHz": 77.1, "highest_NQR_line_MHz": 23.1}, "In1": {"Vzz_1e21_V_per_m2": null}, "In2": {"Vzz_1e21_V_per_m2": -0.08, "asymmetry": 0.0, "isotope": "115In", "quadrupole_coupling_size_MHz": 1.51, "highest_NQR_line_MHz": 0.252}, "Bi": {"Vzz_1e21_V_per_m2": 3.78, "asymmetry": 0.0, "Vzz_axis": "along c", "isotope": "209Bi", "quadrupole_coupling_size_MHz": 38.6, "highest_NQR_line_MHz": 6.43}}}, "structure": {"cell": {"a": 4.02, "c": 20.066}, "sites": [["Pd", "1a", 0, 0, 0], ["Pd", "2e", 0, 0.5, 0.5], ["Pd", "2g", 0, 0, 0.2022], ["Pd", "2g", 0, 0, 0.4012], ["Pd", "4i", 0, 0.5, 0.104], ["Pd", "4i", 0, 0.5, 0.3025], ["In", "2h", 0.5, 0.5, 0.2049], ["In", "2h", 0.5, 0.5, 0.4013], ["Bi", "1c", 0.5, 0.5, 0]], "relaxed_in": "r²SCAN", "starting_structure": "a calculated one from the Alexandria database"}, "ground_state": {"method": "r²SCAN", "program": "our DFT code", "energy_above_hull_meV_per_atom": 21, "magnetic_order": "none"}, "notes_on_the_results": {"notes": ["In 10²¹ V/m², Vzz comes out as +0.12 (asymmetry 0.00) at In1. That isn't given as a value, since it changes much with the k-points.", "At Bi, a coarser mesh of k-points changes the gradient by 6%.", "By Löwdin's projections, Bi's p orbital along the axis of Vzz holds 0.97 electrons, and the two across it 0.99 each on average. These counts move charge from anions to cations, so they compare only between sites with like neighbours, and to about 0.03 electron. In our tests an imbalance of under 0.2 electron followed the gradient poorly.", "The gradient at Pd1, Pd2, Pd3, Pd4, Pd5 and Pd6 is what is left of large parts that cancel. In our repeats of gradients over 0.3 × 10²¹ V/m² that passed our other checks, our DFT code's and VASP's sizes differed by over a quarter at 3 of 36 sites of Pd and 12 of 55 of Pt.", "At Pd1, Pd2, Pd3, Pd4, Pd5, Pd6 and In2, a coarser mesh of k-points may change the gradient by up to a quarter, or by 0.04 × 10²¹ V/m² where it is small."]}, "run_times": {"this_property": ["Our DFT code, r²SCAN single point with electric field gradients, 2 runs (20 atoms, 800 eV cutoff): 45 s (288 k-points) and 97 s (576 k-points) on 16 vCPUs.", "Our DFT code, r²SCAN single point (20 atoms, 676 k-points): 42 s on 16 vCPUs (AMD EPYC).", "Together these used 49 vCPU-minutes."]}}